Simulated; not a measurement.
{"title": "CH₃* + H* → CH₄(g), at neighbouring atoms of two dimers in one row (Ge–CH₃ and Ge–H) on otherwise H-covered Ge(001)-2×1", "sort": "recombinative desorption", "process": "epitaxy on Ge from the vapour, or its doping, pretreatment or contamination", "equation": "CH₃* + H* → CH₄(g)", "surface": "H-covered Ge(001)-2×1: rows of dimers, eight to a cell. Each dangling bond bears H, except at the reacting site. The site is neighbouring atoms of two dimers in one row (Ge and Ge), of which the first bears CH₃ and the second H. In the equation, * marks a group on the surface.", "series": [{"series": "recombinative desorption, as the reaction changes (crystal: Ge; face: (001)-2×1; cover of the other sites: H; site: neighbouring atoms of two dimers in one row)", "what_changes": "the reaction", "here": "CH₃* + H* → CH₄(g), at neighbouring atoms of two dimers in one row (Ge–CH₃ and Ge–H)"}, {"series": "recombinative desorption, as the crystal changes (reaction: CH₃* + H* → CH₄(g); face: (001)-2×1; cover of the other sites: H; site: neighbouring atoms of two dimers in one row)", "what_changes": "the crystal", "here": "Ge, at neighbouring atoms of two dimers in one row (Ge–CH₃ and Ge–H)"}, {"series": "recombinative desorption, as the site changes (reaction: CH₃* + H* → CH₄(g); crystal: Ge; face: (001)-2×1; cover of the other sites: H)", "what_changes": "the site", "here": "at neighbouring atoms of two dimers in one row (Ge–CH₃ and Ge–H)"}, {"series": "recombinative desorption, as the cover of the other sites changes (reaction: CH₃* + H* → CH₄(g); crystal: Ge; face: (001)-2×1; at neighbouring atoms of two dimers in one row (Ge–CH₃ and Ge–H))", "what_changes": "the cover of the other sites", "here": "H"}, {"series": "recombinative desorption, as the site's atoms change (reaction: CH₃* + H* → CH₄(g); crystal: Ge; face: (001)-2×1; cover of the other sites: H; site: neighbouring atoms of two dimers in one row)", "what_changes": "the site's atoms", "here": "at neighbouring atoms of two dimers in one row (Ge–CH₃ and Ge–H)"}], "method": {"slab": "The slab has 7 atomic layers, and was built at the bulk's r²SCAN+rVV10 lattice constants. Its lowest two layers are held, as is the underside's ending of H. The top's reconstruction and cover were chosen, and weren't tested against others. For this record DFT relaxed all but the 64 held atoms of the slab's 163 (Ge₁₁₂CH₅₀), in a periodic cell of 16.00 by 16.00 Å at 90° (2.56 nm²) that is 25 Å high.", "dft": "Plane-wave PAW DFT in our DFT code, with a cutoff of 510 eV (around which the plane waves fade out), the single k-point (0.25, 0.25), Gaussian smearing of 0.02 eV and a dipole correction. Each gas is one molecule in a box, at the same cutoff. Structures were converged on r²SCAN+rVV10's own forces, to 0.03 eV/Å unless a doubt says otherwise, by our optimiser, in which a learned potential only chooses the next point. Each energy is then a single point with a search for lower electronic states, magnetic ones included. The values in HSE06-D3(BJ), rev-vdW-DF2 and RPBE are such single points on r²SCAN+rVV10's structures, and not those methods' own minima or saddles. RPBE has no dispersion term, so can put a state that dispersion binds, as it does a large adsorbed molecule, far too high.", "search": "Paths were searched with the potential PET-MAD (PET-MAD-S 1.6, learned from r²SCAN without spin), with D3(BJ) added. From 1 choice of reacting atoms it relaxed 98 poses with the bonds half made, tried to climb from 4 of them to saddles, and drove the bonds from 10 other starts, and found 10 paths, repeats included. One of the lowest paths was then tried in DFT. Each saddle has a negative curvature in DFT, and was followed down on both sides. A lower path, or another reaction altogether, may exist.", "clusters": "A value “on a cluster” is the slab's in HSE06-D3(BJ), plus the named method's less HSE06-D3(BJ)'s on CH18Ge9, which is cut from each structure around the reacting atoms, with H on its 12 cut bonds. A gas is its own cluster. Those runs are our DFT code's, all-electron and scalar-relativistic, with the functionals in x2c-TZVPPall with added diffuse functions, and with no counterpoise correction. Whatever the cluster leaves out, such as most of a molecule's binding by dispersion, stays the hybrid's. As a test of the cut, the change from r²SCAN+rVV10 to HSE06-D3(BJ) in the barrier differs by 0.02 eV between cluster and slab, or 1% of that value.", "zero_point_terms": "They are harmonic, from the vibrations of 14 atoms at and around the reacting bonds, with all the others held. Each is for r²SCAN+rVV10's own states, and needn't suit a method whose value is between others."}, "known_errors": ["This sort of step missed our check against measurements. Against 6 measured barriers to the desorption of H₂ from Si, Ge and diamond, and of HCl and HBr from Ge, with zero-point terms added and the lowest of our mechanisms for each, r²SCAN+rVV10 was off by 0.33 eV on average (15% of their mean size), and too high in 4. On the same structures the error was 0.34 eV (15%) in HSE06-D3(BJ), 0.43 eV (19%) in rev-vdW-DF2, 0.49 eV (21%) in RPBE. Of 8 differences over 0.3 eV between those cases, r²SCAN+rVV10 had the right sign in 8, and was off by 0.63 eV (39%) on average. Most of the references rest on desorption peaks with an assumed prefactor, and are uncertain by about 15%. The largest misses, on diamond, are each for one mechanism. ", "In 94 random steps of this kind, a second search with two to four times the tries found a path more than 0.1 eV lower, or one with no barrier, in 6, where barriers averaged 1.0 eV. Six slower ones hadn't ended, and neither search can find a mechanism that wasn't among its routes.", "On our structures, mostly of non-metals, VASP's single points repeated 133 of r²SCAN+rVV10's barriers to 0.008 eV on average (1% of their mean size), and 159 reaction energies to 0.012 eV (1%). A finer k-mesh moved such values by under 0.01 eV on average (under 1%), and by 0.17 eV at most.", "Energies are electronic ones, extrapolated to no smearing, with no zero-point, thermal or entropy terms and no spin–orbit coupling. They hold for this slab and coverage, and the slab's size wasn't varied for this case."], "reacting_bonds": {"site_and_mechanism": "the two groups join and leave", "bonds_to_form": ["C160–H159"], "bonds_to_break": ["Ge11–C160", "Ge15–H159"]}, "outcome": "One saddle was found on the path.", "values": [{"quantity": "barrier", "definition": "The energy of the saddle less that of the surface before the step.", "eV": {"r²SCAN+rVV10": 2.55, "HSE06-D3(BJ)": 2.64, "rev-vdW-DF2": 2.22, "RPBE": 2.29, "ωB97M-V on a cluster": 2.94}, "agreement": "The slab's 3 methods with dispersion span 0.42 eV, or 16% of r²SCAN+rVV10's value.", "zero_point_term_to_add_eV": {"r²SCAN+rVV10": -0.11}}, {"quantity": "reverse barrier", "definition": "The energy of the saddle less that of the path's end.", "eV": {"r²SCAN+rVV10": 1.4, "HSE06-D3(BJ)": 1.51, "rev-vdW-DF2": 1.48, "RPBE": 1.63, "ωB97M-V on a cluster": 1.7}, "agreement": "The slab's 3 methods with dispersion span 0.11 eV, or 8% of r²SCAN+rVV10's value.", "zero_point_term_to_add_eV": {"r²SCAN+rVV10": -0.14}}, {"quantity": "reaction energy", "definition": "The energy of the products apart less that of the surface before the step. It's negative where the step releases energy. The surface after is the lowest of 3 relaxed forms.", "eV": {"r²SCAN+rVV10": 1.3, "HSE06-D3(BJ)": 1.32, "rev-vdW-DF2": 0.87, "RPBE": 0.6, "ωB97M-V on a cluster": 1.44}, "agreement": "The slab's 3 methods with dispersion agree on the sign, and span 0.45 eV, or 35% of r²SCAN+rVV10's value. RPBE, without dispersion, has the same sign as r²SCAN+rVV10.", "zero_point_term_to_add_eV": {"r²SCAN+rVV10": 0.01}}, {"quantity": "reaction energy before anything leaves", "definition": "The energy of the path's end less that of the surface before the step.", "eV": {"r²SCAN+rVV10": 1.15, "HSE06-D3(BJ)": 1.12, "rev-vdW-DF2": 0.74, "RPBE": 0.65, "ωB97M-V on a cluster": 1.24}, "agreement": "The slab's 3 methods with dispersion agree on the sign, and span 0.41 eV, or 36% of r²SCAN+rVV10's value. RPBE, without dispersion, has the same sign as r²SCAN+rVV10.", "zero_point_term_to_add_eV": {"r²SCAN+rVV10": 0.04}}, {"quantity": "desorption energy of what leaves", "definition": "The energy of the products apart less that of the path's end. It includes the surface's relaxation afterwards, and no barrier to it was searched for.", "eV": {"r²SCAN+rVV10": 0.15, "HSE06-D3(BJ)": 0.2, "rev-vdW-DF2": 0.14, "RPBE": -0.05, "ωB97M-V on a cluster": 0.2}, "agreement": "The slab's 3 methods with dispersion agree on the sign, and span 0.06 eV, or 40% of r²SCAN+rVV10's value. RPBE, without dispersion, has the opposite sign to r²SCAN+rVV10.", "zero_point_term_to_add_eV": {"r²SCAN+rVV10": -0.03}}], "rate_constants": {"about": "log₁₀ of rates in s⁻¹ over one saddle at one site, by harmonic transition-state theory. Each takes its method's energies, and r²SCAN+rVV10's quantum vibrations of the atoms that the zero-point terms cover, with those under 50 cm⁻¹ raised to that. The spread is that of the methods with dispersion. It isn't the whole error, since tunnelling, other paths, anharmonic motion and the other atoms' entropy are left out. None is given where a barrier is too low for the theory, or from a molecule that the method binds by under 3kT. They haven't been checked against measurements, and aren't rates of growth or etching.", "tables": [{"of": "From the surface before the step over the saddle.", "rates": [{"celsius": 300, "log10_per_second": {"r²SCAN+rVV10": -8.6, "HSE06-D3(BJ)": -9.3, "rev-vdW-DF2": -5.7, "RPBE": -6.2, "ωB97M-V on a cluster": -12.0}, "spread_in_decades": 6.3}, {"celsius": 400, "log10_per_second": {"r²SCAN+rVV10": -5.3, "HSE06-D3(BJ)": -6.0, "rev-vdW-DF2": -2.8, "RPBE": -3.3, "ωB97M-V on a cluster": -8.2}, "spread_in_decades": 5.4}, {"celsius": 500, "log10_per_second": {"r²SCAN+rVV10": -2.9, "HSE06-D3(BJ)": -3.5, "rev-vdW-DF2": -0.8, "RPBE": -1.2, "ωB97M-V on a cluster": -5.5}, "spread_in_decades": 4.7}]}, {"of": "Backwards from the path's end over the saddle. The molecule can desorb instead, so this doesn't rank gases by how readily they react.", "rates": [{"celsius": 300, "log10_per_second": {"r²SCAN+rVV10": null, "HSE06-D3(BJ)": -1.7, "rev-vdW-DF2": null, "RPBE": null, "ωB97M-V on a cluster": -3.4}}, {"celsius": 400, "log10_per_second": {"r²SCAN+rVV10": null, "HSE06-D3(BJ)": null, "rev-vdW-DF2": null, "RPBE": null, "ωB97M-V on a cluster": -1.3}}]}]}, "states": {"about": "All of these are r²SCAN+rVV10's, unless a key names another method. An atom's number is its place in the cell, and a bonded neighbour is any atom within about 1.3 times the sum of the covalent radii, which at a saddle can be a mere contact. Energies count from the surface before the step, with any arriving gas far away. An imaginary wavenumber is from DFT's curvature along a direction that the optimiser's model gave, so its size is a lower limit. Stiff vibrations are the harmonic ones above 1300 cm⁻¹, of the atoms around the reacting bonds alone. Bader's charges are left out where their basins were doubtful, and on a slab with covalent bonds between like atoms, where their signs can mislead. Löwdin's are on another scale, and are too positive by the electrons that their orbitals miss, as their mean shows. A slab's gap and edges are those of the whole thin slab at its k-points, surface states and underside included, so they aren't the material's own. Those points omit Γ, so they can overstate even the slab's gap, and serve only to compare states. Where a molecule has no bound empty level, its LUMO is a state of its box. The dipole is the whole cell's, and is positive where its positive end is on top.", "in_order": [{"state": "the surface before the step", "is": "a minimum", "energy_eV": 0.0, "lengths_Å": {"C160–H159": 4.03, "Ge11–C160": 1.97, "Ge15–H159": 1.54}, "stiff_vibrations_per_cm": [1448, 1450, 2039, 2042, 2051, 3036, 3127, 3130], "bonded_neighbours_Å": {"Ge11": "C160 1.97, Ge23 2.45, Ge27 2.45, Ge12 2.50", "Ge15": "H159 1.54, Ge31 2.45, Ge27 2.45, Ge16 2.50", "H159": "Ge15 1.54", "C160": "H162 1.09, H163 1.09, H161 1.09, Ge11 1.97"}, "loewdin_charges_e": {"Ge11": 0.3, "Ge15": 0.09, "H159": -0.02, "C160": -0.68, "mean of all atoms": 0.03}, "gap_eV": {"r²SCAN+rVV10": 1.78, "HSE06-D3(BJ)": 2.17}, "band_edges_from_the_vacuum_eV": {"r²SCAN+rVV10": {"highest_filled": -5.04, "lowest_empty": -3.26}, "HSE06-D3(BJ)": {"highest_filled": -5.22, "lowest_empty": -3.05}}, "dipole_e_Å": 0.3}, {"state": "the path's start", "is": "a minimum", "energy_eV": 0.0, "lengths_Å": {"C160–H159": 4.06, "Ge11–C160": 1.97, "Ge15–H159": 1.54}}, {"state": "the saddle", "is": "a saddle", "energy_eV": 2.55, "lengths_Å": {"C160–H159": 1.43, "Ge11–C160": 2.24, "Ge15–H159": 1.91}, "angles_deg": {"Ge11–C160–H159": 79, "Ge15–H159–C160": 176}, "imaginary_wavenumber_per_cm": 1293, "stiff_vibrations_per_cm": [1339, 1424, 1468, 2030, 2041, 2858, 3042, 3130], "bonded_neighbours_Å": {"Ge11": "C160 2.24, Ge27 2.43, Ge12 2.51, Ge23 2.51", "Ge15": "H159 1.91, Ge27 2.44, Ge16 2.52, Ge31 2.54", "H159": "Ge15 1.91", "C160": "H161 1.09, H163 1.09, H162 1.11, Ge11 2.24"}, "loewdin_charges_e": {"Ge11": 0.24, "Ge15": -0.11, "H159": 0.15, "C160": -0.68, "mean of all atoms": 0.03}, "gap_eV": {"r²SCAN+rVV10": 1.66, "HSE06-D3(BJ)": 2.04}, "dipole_e_Å": 0.38}, {"state": "the path's end", "is": "a minimum", "energy_eV": 1.15, "lengths_Å": {"C160–H159": 1.09, "Ge11–C160": 3.35, "Ge15–H159": 3.46}, "bonded_neighbours_Å": {"Ge11": "Ge27 2.42, Ge23 2.43, Ge12 2.50", "Ge15": "Ge27 2.51, Ge31 2.53, Ge16 2.58", "H159": "C160 1.09", "C160": "H161 1.09, H163 1.09, H162 1.09, H159 1.09"}, "loewdin_charges_e": {"Ge11": 0.2, "Ge15": -0.11, "H159": 0.19, "C160": -0.63, "mean of all atoms": 0.03}, "gap_eV": {"r²SCAN+rVV10": 1.01, "HSE06-D3(BJ)": 1.35}, "dipole_e_Å": 0.2}, {"state": "the surface after the step", "is": "a minimum", "stiff_vibrations_per_cm": [2024, 2050], "bonded_neighbours_Å": {"Ge11": "Ge27 2.51, Ge23 2.52, Ge12 2.58", "Ge15": "Ge27 2.42, Ge31 2.43, Ge16 2.51"}, "loewdin_charges_e": {"Ge11": -0.1, "Ge15": 0.18, "mean of all atoms": 0.03}, "gap_eV": {"r²SCAN+rVV10": 0.87, "HSE06-D3(BJ)": 1.2}, "band_edges_from_the_vacuum_eV": {"r²SCAN+rVV10": {"highest_filled": -5.06, "lowest_empty": -4.19}, "HSE06-D3(BJ)": {"highest_filled": -5.19, "lowest_empty": -3.99}}, "dipole_e_Å": 0.12}, {"state": "the leaving gas", "is": "a molecule of CH₄", "lengths_Å": {"C160–H159": 1.09}, "bonded_neighbours_Å": {"H159": "C160 1.09", "C160": "H162 1.09, H159 1.09, H163 1.09, H161 1.09"}, "loewdin_charges_e": {"H159": 0.21, "C160": -0.65, "mean of all atoms": 0.04}, "homo_lumo_gap_eV": {"r²SCAN+rVV10": 9.74, "HSE06-D3(BJ)": 10.18}}]}, "structures": {"about": "Positions in Å of the reacting groups and the atoms that hold them, with the vacuum along +z. The slab is periodic in its plane, so two bonded atoms may be printed a cell apart. The minima and saddles are r²SCAN+rVV10's.", "the path's start": "Ge11 8.74 8.00 15.36; Ge12 11.24 8.00 15.33; Ge15 8.75 12.00 15.34; Ge16 11.25 12.00 15.33; Ge23 8.12 6.01 14.06; Ge27 8.12 9.99 14.08; Ge31 8.12 14.00 14.07; H159 8.22 12.00 16.78; C160 8.04 7.97 17.20; H161 6.95 7.96 17.17; H162 8.39 7.07 17.71; H163 8.38 8.85 17.74", "the saddle": "Ge11 8.77 8.26 15.17; Ge12 11.27 8.06 15.30; Ge15 8.69 11.80 15.55; Ge16 11.20 11.96 15.34; Ge23 8.08 6.05 14.18; Ge27 8.16 10.17 13.81; Ge31 8.11 13.88 14.21; H159 8.37 10.20 16.55; C160 8.15 8.95 17.21; H161 7.11 9.22 17.40; H162 8.17 7.85 17.33; H163 8.81 9.28 18.01", "the path's end": "Ge11 8.84 8.10 14.89; Ge12 11.32 8.02 15.27; Ge15 8.61 12.04 15.80; Ge16 11.16 12.02 15.40; Ge23 8.08 5.96 14.03; Ge27 8.08 10.25 14.11; Ge31 8.14 13.89 14.14; H159 8.32 9.06 17.54; C160 8.07 8.19 18.15; H161 7.01 8.21 18.39; H162 8.30 7.27 17.62; H163 8.66 8.23 19.07"}, "run_times": ["relaxations with the learned potential PET-MAD and D3(BJ) (163 atoms): 27 s on 8 vCPUs (Intel Xeon).", "search for the step's paths with the learned potential PET-MAD and D3(BJ) (163 atoms): 3,900 s on 16 vCPUs (AMD EPYC).", "r²SCAN+rVV10 relaxation in our DFT code, with the learned potential PET-MAD choosing the steps, 8 runs (158 to 165 atoms): 119 to 1,112 s each on 16 vCPUs (AMD EPYC, Intel Xeon).", "r²SCAN+rVV10 single point in our DFT code, with a search for lower electronic states, 10 runs (158 to 163 atoms): 292 to 1,220 s each on 16 vCPUs (AMD EPYC, Intel Xeon).", "r²SCAN+rVV10 search for saddles and their ends in our DFT code, with the learned potential PET-MAD choosing the steps (163 atoms): 5,882 s on 16 vCPUs (Intel Xeon).", "r²SCAN+rVV10 relaxation of a molecule in our DFT code, with the learned potential PET-MAD choosing the steps (5 atoms): 32 s on 8 vCPUs (Intel Xeon).", "r²SCAN+rVV10 single point of a molecule in our DFT code, with a search for lower electronic states (5 atoms): 22 s on 8 vCPUs (AMD EPYC 9755).", "rev-vdW-DF2 single point of a molecule in our DFT code, with a search for lower electronic states (5 atoms): 12 s on 8 vCPUs (AMD EPYC 9755).", "RPBE single point of a molecule in our DFT code, with a search for lower electronic states (5 atoms): 6 s on 8 vCPUs (AMD EPYC 9755).", "HSE06-D3(BJ) single point of a molecule in our DFT code, with a search for lower electronic states (5 atoms): 13 s on 8 vCPUs (AMD EPYC).", "rev-vdW-DF2 single point in our DFT code, with a search for lower electronic states (163 atoms): 238 s on 16 vCPUs (AMD EPYC).", "RPBE single point in our DFT code, with a search for lower electronic states (163 atoms): 169 s on 16 vCPUs (AMD EPYC).", "HSE06-D3(BJ) single point in our DFT code, with a search for lower electronic states (163 atoms): 40 s on one H100.", "rev-vdW-DF2 single points on 3 structures in our DFT code, with a search for lower electronic states (163 atoms): 1,603 s on 16 vCPUs (Intel Xeon).", "RPBE single points on 3 structures in our DFT code, with a search for lower electronic states (163 atoms): 776 s on 16 vCPUs (Intel Xeon).", "HSE06-D3(BJ) single points on 3 structures in our DFT code, with a search for lower electronic states (163 atoms): 139 s on one H100.", "r²SCAN+rVV10 force constants by finite differences in our DFT code, 4 runs (158 to 163 atoms): 1,075 to 7,468 s each on 16 vCPUs (AMD EPYC, Intel Xeon, Intel Xeon 6975P-C).", "r²SCAN+rVV10 force constants by finite differences in our DFT code (5 atoms): 76 s on 8 vCPUs (AMD EPYC 9755).", "single points of a molecule or a capped cluster in HSE06-D3(BJ), ωB97M-V, r²SCAN+rVV10, in a triple-zeta basis, in our DFT code, 3 runs (28 atoms): 40 to 48 s each on 16 vCPUs (AMD EPYC).", "single points of a molecule or a capped cluster in HSE06-D3(BJ), ωB97M-V, r²SCAN+rVV10, in a triple-zeta basis, in our DFT code, 2 runs (5 to 23 atoms): 14 to 23 s each on 8 vCPUs (AMD EPYC, Intel Xeon)."]}